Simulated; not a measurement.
{"formula": "La3Sc4Ga4", "space_group": "Immm", "property": "plasma frequency and Fermi velocity", "method": {"name": "r²SCAN", "program": "The DFT code and BoltzTraP2 26.3.1", "known_error": "In our tests on 28 metals, its plasma frequencies missed the measured ones by 13% in the median and were mostly too high, most of all in the magnets Fe and FeSn, at 1.7 and 2.6 times the measured."}, "notes": ["BoltzTraP2 interpolated the bands from 903 irreducible k-points. The sums over the Fermi surface are at 300 K, without spin–orbit coupling. The plasma frequency is Drude's, unscreened. All electrons are taken to have one mean free path λ, which isn't calculated. Correlations that make electrons heavier are left out.", "These are the figures of the magnetic order that is given, and can change much with that order.", "The remaining notes are on the crystal's structure and ground state.", "r²SCAN can give a metal moments that are too large, or that the real one lacks, and can choose the wrong order."], "caution": "The crystal's structure or ground state is in some doubt; see the notes after the results.", "structure": {"cell": {"a": 4.654, "b": 7.595, "c": 15.706}, "sites": [["La", "2a", 0, 0, 0], ["La", "4j", 0.5, 0, 0.387], ["Sc", "8l", 0, 0.2964, 0.3265], ["Ga", "4h", 0, 0.184, 0.5], ["Ga", "4i", 0, 0, 0.2129]], "relaxed_in": "r²SCAN", "starting_structure": "a calculated one from the Alexandria database"}, "values": {"plasma_frequency_eV": 1.75, "rms_fermi_velocity_1e5_m_per_s": 2.21, "resistivity_times_mean_free_path_1e-16_ohm_m2": 37.6, "lowest_plasma_frequency_eV": 1.4, "highest_plasma_frequency_eV": 2.11, "resistivity_times_mean_free_path_along_best_axis_1e-16_ohm_m2": 26.6, "resistivity_times_mean_free_path_along_worst_axis_1e-16_ohm_m2": 61.1, "spin_polarisation_of_current_percent": 29}, "ground_state": {"method": "r²SCAN", "program": "dft", "energy_above_hull_meV_per_atom": 48, "magnetic_order": "ferromagnetic", "kind_of_order_is_decided_in_this_method": false}, "notes_on_the_results": {"notes": ["The plasma frequency is 2.11 eV along b, 1.69 along a and 1.40 along c, with a root mean square of 1.75.", "The resistivity times λ is 26.6 × 10⁻¹⁶ Ω m² along b, 38.8 along a and 61.1 along c, with a harmonic mean of 37.6.", "The mean plasma frequency is 1.41 eV for the majority spin and 1.04 eV for the minority spin, which add in squares. In these sums the two spins have 0.42 and 0.19 states per eV and atom, with root-mean-square velocities of 2.15 and 2.34 × 10⁵ m/s. With one relaxation time, the current's spin polarisation is 29%, in favour of the majority spin.", "The remaining notes are on the crystal's structure and ground state.", "The magnetic order is undecided, since the lowest states are too close to rank with confidence."]}, "run_times": {"this_property": ["r²SCAN single point with band energies, 7 runs (11 atoms, 400 k-points, spin-polarised): from 43 s (bands at 51 k-points) to 90 s (bands at 903 k-points) on 16 vCPUs (AMD EPYC), summing to 8.0 min.", "BoltzTraP2, band interpolation and Boltzmann transport, 4 runs (11 atoms): from 3 s (16 bands, 159 irreducible k-points) to 7 s (16 bands, 903 irreducible k-points) on 4 vCPUs (AMD EPYC), summing to 17 s.", "Together these used 2.2 vCPU-hours."]}}